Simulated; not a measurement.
{"formula": "BaCa2Au2", "space_group": "I4/mmm", "property": "orbital make-up of the electronic states", "method": {"name": "r²SCAN, with Löwdin's projections of the states", "program": "our DFT code", "known_error": "In our tests on 61 crystals, our DFT code and VASP agreed within 0.05 eV on a centre and 1 point on a share nine times in ten, but another choice of orbitals often changes a share by 10 to 60% of itself, and typically moves a centre by 0.1 eV, or by 0.3 for an early metal's d and 0.7 for a metal's p."}, "notes": ["Our DFT code projects the states on free atoms' orbitals, made orthogonal by Löwdin's method, and our own script averages over energy, so counts and shares are approximate.", "A shell's centre is the mean energy of the middle 80% of its filled states, over all its element's atoms, and its marks are the means around their 10% and 90% points. Its count includes its share of the bonds, so a formally empty shell has one too.", "Energies are from the Fermi level, and states are counted down to −12 eV, or −17 for Ba 5p. A shell may have gaps between its marks, so its centre is a mean and needn't be a level. Weight in a distant band can pull a mark far out, and the centre too.", "Densities of states are of both spins, and are converged to about 5%, except beside narrow peaks and in dips. Those at the Fermi level are averaged over about 0.1 eV, so beside a steep edge they take in its tail.", "The empty d shells of Ba and Ca are projected on for the shares, and not for the counts.", "The d shells of Ba and Ca are wide enough to take in part of the neighbours' states, so their weight at the Fermi level can be too high.", "These states are calculated without spin–orbit coupling, which would split Au 5d and Ba 5p."], "caution": "Some of these results are doubtful; see the notes after them.", "values": {"filled_shells": {"Ba 5p": {"electrons_per_atom": 6.0, "centre_eV": -14.51, "lower_mark_eV": -14.6, "upper_mark_eV": -14.4}, "Au 5d": {"electrons_per_atom": 9.8, "centre_eV": -4.8, "lower_mark_eV": -5.3, "upper_mark_eV": -4.4}}, "states_at_the_fermi_level_per_eV_per_atom": 0.57, "mean_states_per_eV_per_atom_in_ranges_from_the_fermi_level": {"−1.5 to 0 eV": 0.45, "−0.3 to 0 eV": 0.43, "0 to 0.3 eV": 0.77, "0 to 1.5 eV": 1.0}, "shares_at_the_fermi_level_percent": {"Ca 3d": 31, "Ba 5d": 26, "Au 5d": 3, "the rest": 40}, "states_at_the_fermi_level_per_eV_per_atom_of_its_element": {"Ba 5d": 0.74, "Ca 3d": 0.43, "Au 5d": 0.045}}, "structure": {"cell": {"a": 4.833, "c": 13.344}, "sites": [["Ba", "2a", 0, 0, 0], ["Ca", "4d", 0, 0.5, 0.25], ["Au", "4e", 0, 0, 0.3912]], "relaxed_in": "r²SCAN", "starting_structure": "a calculated one from the Alexandria database"}, "ground_state": {"method": "r²SCAN", "program": "our DFT code", "energy_above_hull_meV_per_atom": 77, "magnetic_order": "none"}, "notes_on_the_results": {"notes": ["Within 1.5 eV of the Fermi level the density of states, per eV and atom and averaged over about 0.1 eV, is highest (1.70) at +0.45 eV. It stays above half of that from +0.23 to +0.93 eV. Within 1.5 eV of the Fermi level it is lowest (0.35) at −1.30 eV.", "The rest of the states lies in shells that aren't named, such as most elements' outer s, or in no orbital, as between the atoms. At the Fermi level it is so large that the named shells are a poor description. Most metals' empty p shells aren't projected on, so their neighbours' counts and shares take in part of that weight."]}, "run_times": {"this_property": ["Our DFT code, r²SCAN single point with density of states, 2 runs (5 atoms, 8×8×8 k-mesh, 15×15×15 k-mesh for the density of states): 11 to 14 s each on 16 vCPUs (Intel Xeon).", "Of these, the runs added for the analysis of the shells (methods run: r²SCAN) used 2.9 vCPU-minutes.", "Of these, the runs added for the analysis of the Fermi level (methods run: r²SCAN) used 3.7 vCPU-minutes.", "A calculation may also rest on runs that weren't added for it."]}}